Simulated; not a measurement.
{"formula": "K2Zn(SeO3)2", "space_group": "R-3m", "property": "effective masses", "method": {"name": "r²SCAN without spin–orbit coupling or phonons, as the bare bands' conductivity masses, averaged over each edge's carriers at 300 K", "program": "The DFT code and BoltzTraP2 26.3.1", "known_error": "We have no test on bands as narrow as its holes', whose masses depend strongly on the functional, and whose real carriers often hop as small polarons, while in our tests the electrons' masses of 12 semiconductors were 8% off HSE06's."}, "notes": ["A carrier's mass is the harmonic mean over directions.", "The distance to the next band is the least at one k-point, among the states within 0.1 eV of the edge.", "Values are capped at 50 mₑ. A heavier mass is only rough, and the interpolation's noise can make it far too light.", "Coordinates of k are in the reciprocal axes of the conventional cell.", "The remaining notes are on the crystal's structure and ground state.", "The gap in r²SCAN is typically 20 to 30% too narrow, by our tests."], "caution": "Some of these results are doubtful; see the notes after them.", "values": {"electron_mass_mₑ": 0.83, "electron_masses_by_direction_mₑ": {"in the ab plane": 0.62, "along c": 2.6}, "electron_density_of_states_mass_mₑ": 0.9, "effective_density_of_conduction_states_at_300_K_per_cm3": 2.2e+19, "conduction_bottom_at": "Γ", "distance_to_the_next_conduction_band_eV": 0.21, "hole_mass_mₑ": 6.8, "hole_masses_by_direction_mₑ": {"in the ab plane": 4.7, "along c": "over 50"}, "hole_density_of_states_mass_mₑ": 15, "effective_density_of_valence_states_at_300_K_per_cm3": 1.5e+21, "valence_top_at": "near k = (0.35, 0.3, 0.52)", "distance_to_the_next_valence_band_eV": 0.06}, "structure": {"cell": {"a": 5.527, "c": 18.518}, "sites": [["K", "6c", 0, 0, 0.1942], ["Zn", "3a", 0, 0, 0], ["Se", "6c", 0, 0, 0.3687], ["O", "18h", 0.1611, 0.8389, 0.5925]], "relaxed_in": "r²SCAN", "starting_structure": "a calculated one from the Open Quantum Materials Database"}, "ground_state": {"method": "r²SCAN", "program": "dft", "energy_above_hull_meV_per_atom": 0, "magnetic_order": "none"}, "notes_on_the_results": {"notes": ["Holes, whose edge lies at a point near k = (0.35, 0.3, 0.52): 4.67 mₑ in the ab plane and 90 along c, with a harmonic mean of 6.83. Their density-of-states mass, with all bands and valleys, is 15.0 mₑ. At the edge's own wavevector, the next band lies 0.28 eV lower. Among the states within 0.1 eV of the edge, that vertical distance falls to about 0.06 eV.", "HSE06 puts the valence top near k = (0.33, 0.33, 0), so the holes' masses may differ from these."]}, "run_times": {"this_property": ["r²SCAN single point with band energies, 2 runs (11 atoms, 4×4×4 k-mesh): 6 s (bands at 1 k-point) and 8 s (bands at 40 k-points) on 4 vCPUs.", "r²SCAN single point with band energies, 4 runs (11 atoms, 4×4×4 k-mesh): from 6 s (bands at 254 k-points) to 9 s (bands at 320 k-points) on 16 vCPUs (AMD EPYC), summing to 30 s.", "BoltzTraP2, band interpolation and Boltzmann transport (11 atoms, 8 bands, 493 irreducible k-points): 9 s on 4 vCPUs (AMD EPYC).", "Together these used 9.5 vCPU-minutes."]}}